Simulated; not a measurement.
{"formula": "AgAlTe2", "space_group": "I-42d", "property": "relaxed structure and ground state", "method": {"name": "r²SCAN", "program": "dft", "spin_orbit_shift_from": {"band gap": "r²SCAN+SOC", "formation energy": "r²SCAN+SOC"}, "in_general": "The crystal is relaxed with density functional theory in a plane-wave PAW code, using r²SCAN, a meta-GGA functional, with spin. DFT starts from a learned potential's guess (PET-MAD or PET-OMat) where that lies near the starting structure, and from the starting structure too where the guess goes far. A few collinear magnetic orders are tried wherever a moment survives, and the relaxation keeps the starting symmetry unless such an order lowers it. All this is at 0 K, for perfectly ordered crystals, without zero-point energy, spin–orbit coupling, a Hubbard U or long-range dispersion forces."}, "values": {"volume_Å3_per_atom": 30.72, "density_g_per_cm3": 5.27, "formation_energy_eV_per_atom": -0.438, "cohesive_energy_eV_per_atom": 3.19, "band_gap_eV": 1.69, "least_direct_gap_eV": 1.69, "formation_energy_with_spin_orbit_eV_per_atom": -0.428, "band_gap_with_spin_orbit_eV": 1.53, "magnetic_order": "none"}, "structure": {"cell": {"a": 6.378, "c": 12.084}, "sites": [["Ag", "4a", 0, 0, 0], ["Al", "4b", 0, 0, 0.5], ["Te", "8d", 0.2718, 0.25, 0.125]], "relaxed_in": "r²SCAN", "starting_structure": "a measured one from the Crystallography Open Database", "before_relaxation": {"space_group": "I-42d", "cell": {"a": 6.296, "c": 11.83}, "sites": [["Ag", "4a", 0, 0, 0], ["Al", "4b", 0, 0, 0.5], ["Te", "8d", 0.26, 0.25, 0.125]]}}, "measured": ["Measured at an unlisted temperature: a = 6.296 Å and c = 11.830 Å (Hahn et al., Zeitschrift für anorganische und allgemeine Chemie, 1953; COD 1509169). The relaxed volume is 4.8% larger. In the measured cell, the relaxed fractional coordinates put every atom within 0.08 Å of its measured place."], "notes_on_the_results": {"notes": ["Relaxed AgAlTe₂: space group I-42d, 8 atoms in the primitive cell, 30.72 Å³ per atom, 5.27 g/cm³", "Neighbours: Ag has 4 Te at 2.80 Å [AgTe₄ tetrahedron, angles 107 to 115°]. Al has 4 Te at 2.63 Å [AlTe₄ tetrahedron]. Te has 2 Al at 2.63 Å and 2 Ag at 2.80 Å.", "Formation energy: −0.438 eV per atom, from fcc Ag (space group Fm-3m), fcc Al (space group Fm-3m) and trigonal Te (space group P3_121).", "Magnetism: no moments survive from a start with parallel spins.", "Band gap (r²SCAN): 1.69 eV, direct, at Γ.", "Band gap in r²SCAN, with spin–orbit coupling: 1.53 eV, against 1.69 eV without it. With it the gap is direct, or nearly so.", "In r²SCAN the coupling raises the formation energy by 0.010 eV per atom, to −0.428."]}, "run_times": {"this_calculation": ["r²SCAN single point, 3 runs (8 atoms): from 4 s (3×3×3 k-mesh) to 21 s (147 k-points) on 4 vCPUs, summing to 32 s.", "r²SCAN relaxation (8 atoms, 36 k-points, 3 steps): 10 s on 4 vCPUs (Intel Xeon 6975P-C).", "r²SCAN single point with band energies, 2 runs (8 atoms, 36 k-points): 12 s (bands at 3 k-points) and 13 s (bands at 39 k-points) on 4 vCPUs (Intel Xeon).", "r²SCAN+SOC single point with band energies (8 atoms, 3×3×3 k-mesh, bands at 9 k-points): 53 s on 4 vCPUs (AMD EPYC 7R43).", "r²SCAN+SOC single point with band energies (8 atoms, 3×3×3 k-mesh, with a search for the band edges over many further k-points): 10 s on 16 vCPUs (AMD EPYC).", "Together these used 11 vCPU-minutes."]}}